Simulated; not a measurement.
{"formula": "AgCo(SO4)2", "space_group": "P-1", "property": "electric field gradients and quadrupole couplings", "method": {"name": "r²SCAN+U (U = 2.3 eV on Co)", "program": "dft", "known_error": "In our tests on 74 crystals, none a known magnet or with a U, 83 quadrupole couplings lay typically 10% from the measured ones, but small ones can be far off, and in four salts with nearly degenerate d orbitals Fe's Mössbauer splittings were mostly 1.6 to 3 times too large."}, "notes": ["The gradients are for atoms at rest. Vzz is the tensor's principal value of largest size. A coupling is the size of eQVzz/h, for the isotope's tabulated quadrupole moment Q (Stone, IAEA, INDC(NDS)-0833, 2021). A site's number counts its element's sites in the structure's order.", "The gradients are those of the magnetic state, whose order, uneven filling of the orbitals or slight distortion can give a site a gradient or an asymmetry that the structure's symmetry forbids. Where it makes a site's atoms differ, the largest is given. An NQR line leaves out the hyperfine field of that order, which would split it.", "The remaining notes are on the crystal's structure and ground state.", "The crystal's structure is within 0.1 Å of space group R-3.", "In our tests on oxides, the gap in r²SCAN with a U missed measured ones by 0.5 eV on average, and was about as often too wide as too narrow.", "r²SCAN+U can choose the wrong magnetic order, or give one to a crystal that really has none.", "With a U, an order of the d orbitals can distort a crystal far more than it really does."], "caution": "The crystal's structure or ground state is in some doubt; see the notes after the results.", "structure": {"cell": {"a": 4.674, "b": 4.717, "c": 7.769, "alpha": 90.38, "beta": 107.23, "gamma": 119.66}, "sites": [["Ag", "1a", 0, 0, 0], ["Co", "1g", 0, 0.5, 0.5], ["S", "2i", 0.4884, 0.2404, 0.7324], ["O", "2i", 0.1567, 0.2408, 0.6627], ["O", "2i", 0.2464, 0.4955, 0.3357], ["O", "2i", 0.3793, 0.6929, 0.068], ["O", "2i", 0.4261, 0.9133, 0.663]], "relaxed_in": "r²SCAN+U (U = 2.3 eV on Co)", "starting_structure": "a calculated one from the Alexandria database"}, "values": {"sites": {"Ag": {"Vzz_1e21_V_per_m2": 4.62, "asymmetry": 0.14}, "Co": {"Vzz_1e21_V_per_m2": 20.3, "asymmetry": 0.04, "Vzz_axis": "at 42° to its shortest bond (to O)", "isotope": "59Co", "quadrupole_coupling_size_MHz": 206, "highest_NQR_line_MHz": 44.2}, "S": {"Vzz_1e21_V_per_m2": -2.89, "asymmetry": 0.27, "isotope": "33S", "quadrupole_coupling_size_MHz": 4.86, "highest_NQR_line_MHz": 2.46}, "O1": {"Vzz_1e21_V_per_m2": 14.1, "asymmetry": 0.35, "isotope": "17O", "quadrupole_coupling_size_MHz": 8.73, "highest_NQR_line_MHz": 2.56}, "O2": {"Vzz_1e21_V_per_m2": 13.9, "asymmetry": 0.31, "isotope": "17O", "quadrupole_coupling_size_MHz": 8.58, "highest_NQR_line_MHz": 2.53}, "O3": {"Vzz_1e21_V_per_m2": 12.0, "asymmetry": 0.02, "isotope": "17O", "quadrupole_coupling_size_MHz": 7.41, "highest_NQR_line_MHz": 2.22}, "O4": {"Vzz_1e21_V_per_m2": 13.8, "asymmetry": 0.22, "isotope": "17O", "quadrupole_coupling_size_MHz": 8.57, "highest_NQR_line_MHz": 2.55}}}, "ground_state": {"method": "r²SCAN+U", "program": "dft", "energy_above_hull_meV_per_atom": 46, "magnetic_order": "antiferromagnetic", "kind_of_order_is_decided_in_this_method": false}, "notes_on_the_results": {"notes": ["By Löwdin's projections, Co's d orbitals hold 6.81 electrons, and dxy + dx²−y² − (dxz + dyz)/2 − dz² is +0.70, with z along the axis of Vzz. These counts move charge from anions to cations, so they compare only between sites with like neighbours, and to about 0.03 electron. A positive imbalance makes Vzz more positive, but uneven p orbitals, which aren't counted, often outweigh it.", "The remaining notes are on the crystal's structure and ground state.", "The crystal's relaxation began in space group R-3 with 12 atoms in the primitive cell, and didn't keep that symmetry.", "Another structure of this formula, one built by analogy with a form of AgRhS₂O₈, in space group C2/m, lies 43 meV per atom below the crystal.", "The electrons with a U may settle in several states, and this is the lowest that a search found in this cell."]}, "run_times": {"this_property": ["r²SCAN+U single point with electric field gradients (24 atoms, 128 k-points, spin-polarised): 32 s on 16 vCPUs (AMD EPYC).", "r²SCAN+U single point (24 atoms, 128 k-points, spin-polarised): 56 s on 16 vCPUs (AMD EPYC).", "Together these used 23 vCPU-minutes."]}}